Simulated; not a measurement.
{"formula": "Y2ScMgO", "space_group": "P4/mmm", "property": "Bader charges", "method": {"name": "r²SCAN, with Bader's analysis of the density", "program": "our DFT code", "known_error": "In our tests on over 100 crystals, our DFT code's and VASP's mean charges of an element differed by 0.01 e in the median, and by about 0.3 e at most, in perchlorates, where our DFT code's match a calculation with all the electrons."}, "notes": ["A Bader charge is not an oxidation state: in a salt it's usually smaller, and in an alloy it also counts how the atoms share the space.", "Our own script averages the atoms' charges, and gives any maximum of the density on a bond between two like atoms of a non-metal or metalloid to those atoms.", "Electrons between the atoms, as in an electride, count as an atom's unless the density has a maximum there."], "structure": {"cell": {"a": 4.87, "c": 4.442}, "sites": [["Y", "2e", 0, 0.5, 0.5], ["Sc", "1a", 0, 0, 0], ["Mg", "1c", 0.5, 0.5, 0], ["O", "1b", 0, 0, 0.5]], "relaxed_in": "r²SCAN", "starting_structure": "a calculated one from the Alexandria database"}, "values": {"mean_charges_e": {"Y": 0.96, "Sc": -0.07, "Mg": -0.23, "O": -1.61}, "mean_basin_volumes_Å3": {"Y": 21.8, "Sc": 26.6, "Mg": 21.9, "O": 13.4}}, "ground_state": {"method": "r²SCAN", "program": "our DFT code", "energy_above_hull_meV_per_atom": 35, "magnetic_order": "none"}, "run_times": {"this_property": ["Our DFT code, r²SCAN single point with Bader charges (5 atoms, 784 k-points): 20 s on 4 vCPUs (AMD EPYC)."]}}